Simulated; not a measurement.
{"formula": "Ca2MnPd3Ge4", "space_group": "P-4m2", "property": "plasma frequency and Fermi velocity", "method": {"name": "r²SCAN", "program": "The DFT code and BoltzTraP2 26.3.1", "known_error": "In our tests on 28 metals, its plasma frequencies missed the measured ones by 13% in the median and were mostly too high, most of all in the magnets Fe and FeSn, at 1.7 and 2.6 times the measured."}, "notes": ["BoltzTraP2 interpolated the bands from 702 irreducible k-points. The sums over the Fermi surface are at 300 K, without spin–orbit coupling. The plasma frequency is Drude's, unscreened. All electrons are taken to have one mean free path λ, which isn't calculated. Correlations that make electrons heavier are left out.", "These are the figures of the magnetic order that is given, and can change much with that order.", "The remaining notes are on the crystal's structure and ground state.", "r²SCAN can give a metal moments that are too large, or that the real one lacks, and can choose the wrong order."], "caution": "The crystal's structure or ground state is in some doubt; see the notes after the results.", "values": {"plasma_frequency_eV": 4.6, "rms_fermi_velocity_1e5_m_per_s": 6.08, "resistivity_times_mean_free_path_1e-16_ohm_m2": 14.6, "lowest_plasma_frequency_eV": 2.76, "highest_plasma_frequency_eV": 5.29, "resistivity_times_mean_free_path_along_best_axis_1e-16_ohm_m2": 11.1, "resistivity_times_mean_free_path_along_worst_axis_1e-16_ohm_m2": 38.3, "spin_polarisation_of_current_percent": 26}, "structure": {"cell": {"a": 4.214, "c": 10.614}, "sites": [["Ca", "2g", 0, 0.5, 0.2509], ["Mn", "1a", 0, 0, 0], ["Pd", "1b", 0.5, 0.5, 0], ["Pd", "2g", 0, 0.5, 0.6309], ["Ge", "1c", 0.5, 0.5, 0.5], ["Ge", "1d", 0, 0, 0.5], ["Ge", "2g", 0, 0.5, 0.8661]], "relaxed_in": "r²SCAN", "starting_structure": "a calculated one from the Alexandria database"}, "ground_state": {"method": "r²SCAN", "program": "dft", "energy_above_hull_meV_per_atom": 53, "magnetic_order": "ferromagnetic", "kind_of_order_is_decided_in_this_method": false}, "notes_on_the_results": {"notes": ["The plasma frequency is 5.29 eV in the ab plane and 2.76 along c, with a root mean square of 4.60.", "The resistivity times λ is 11.1 × 10⁻¹⁶ Ω m² in the ab plane and 38.3 along c, with a harmonic mean of 14.6.", "The mean plasma frequency is 3.66 eV for the majority spin and 2.79 eV for the minority spin, which add in squares. In these sums the two spins have 0.22 and 0.19 states per eV and atom, with root-mean-square velocities of 6.61 and 5.40 × 10⁵ m/s. With one relaxation time, the current's spin polarisation is 26%, in favour of the majority spin.", "The remaining notes are on the crystal's structure and ground state.", "The magnetic order is undecided, since the lowest states are too close to rank with confidence."]}, "run_times": {"this_property": ["r²SCAN single point with band energies, 8 runs (10 atoms, 576 k-points, spin-polarised): from 28 s (bands at 50 k-points) to 75 s (bands at 320 k-points) on 16 vCPUs (AMD EPYC), summing to 7.2 min.", "BoltzTraP2, band interpolation and Boltzmann transport, 4 runs (10 atoms): from 7 s (13 bands, 50 irreducible k-points) to 15 s (14 bands, 702 irreducible k-points) on 4 vCPUs (AMD EPYC), summing to 41 s.", "Together these used 2.0 vCPU-hours."]}}